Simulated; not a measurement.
{"material": "amorphous Fe₆₉P₂₄Co₇", "nominal_atomic_percent": {"Co": 7.0, "Fe": 69.0, "P": 24.0}, "how_its_cells_were_made": "The learned potential PET-OMat-S 1.0 cooled 4 melts of about 100 atoms (starting temperature 1500 to 1700 K) at 16 to 18 K/ps, with its pressure corrected to DFT's, to 45% of their starting temperature, and then to 300 K in a few ps. VASP, in r²SCAN at one k-point, with collinear spin from a ferromagnetic start, then relaxed each glass's atoms and volume at 0 K. So fast a quench leaves more disorder than a real glass has, and the composition may really crystallise or unmix.", "cell": "Number 2 of 4. One cell's values scatter about the glass's.", "atoms_in_the_cell": {"Co": 7, "Fe": 71, "P": 25}, "structure": {"method": "A learned potential's quench, relaxed in r²SCAN by VASP.", "cubic_cell_side_angstrom": 10.64, "positions_angstrom": {"Co": [[5.73, 10.57, 4.98], [10.08, 6.91, 4.55], [0.31, 8.16, 2.55], [9.78, 2.69, 4.52], [9.48, 9.44, 4.31], [4.5, 1.96, 3.76], [5.2, 2.73, 1.43]], "Fe": [[1.09, 5.35, 10.17], [9.25, 0.85, 2.88], [0.91, 9.35, 10.62], [1.69, 2.52, 4.86], [7.45, 5.76, 3.01], [5.12, 0.01, 2.34], [7.03, 7.25, 7.14], [0.15, 4.3, 6.0], [5.75, 6.92, 10.52], [3.64, 9.95, 6.58], [3.17, 6.26, 3.93], [10.02, 5.94, 2.16], [10.17, 9.94, 6.6], [4.09, 7.63, 1.73], [1.6, 5.3, 7.78], [9.43, 4.62, 0.06], [1.75, 2.86, 7.44], [7.53, 9.63, 6.73], [3.05, 1.57, 2.07], [7.83, 8.45, 0.09], [5.32, 3.72, 6.77], [2.82, 10.1, 9.09], [0.92, 2.85, 9.77], [2.01, 6.22, 1.71], [4.99, 6.43, 5.84], [8.59, 8.02, 2.59], [3.13, 9.9, 1.21], [9.99, 0.95, 0.51], [2.91, 7.55, 6.41], [3.44, 5.99, 10.01], [3.8, 1.48, 10.33], [0.36, 0.49, 8.82], [8.09, 6.37, 9.3], [7.44, 0.08, 9.45], [6.11, 0.96, 7.43], [0.97, 10.46, 2.44], [1.68, 0.61, 6.53], [5.29, 9.53, 10.47], [4.24, 8.64, 4.24], [10.05, 4.15, 8.35], [7.87, 2.96, 7.04], [0.81, 2.24, 2.49], [2.99, 4.48, 5.73], [10.14, 7.34, 0.18], [8.26, 0.97, 5.39], [5.87, 5.33, 8.57], [9.58, 8.85, 8.83], [6.97, 1.62, 3.21], [1.36, 8.95, 4.95], [6.89, 4.64, 0.45], [0.88, 4.66, 3.72], [0.29, 7.46, 6.86], [3.54, 3.64, 8.75], [10.26, 1.98, 6.78], [9.18, 3.38, 2.31], [2.79, 3.74, 0.67], [2.95, 0.15, 4.21], [3.07, 3.9, 3.09], [8.98, 5.79, 6.83], [3.87, 1.93, 5.97], [9.02, 2.13, 9.21], [4.76, 5.3, 1.88], [1.66, 7.61, 9.07], [6.93, 8.06, 4.65], [7.56, 10.45, 1.35], [4.66, 7.77, 8.36], [5.98, 2.65, 9.29], [6.32, 8.33, 2.12], [7.56, 3.74, 4.74], [5.22, 4.31, 4.26], [7.8, 2.28, 0.69]], "P": [[6.79, 3.73, 2.49], [7.39, 10.0, 3.57], [4.82, 4.29, 10.48], [0.67, 4.2, 1.42], [6.14, 2.09, 5.36], [6.84, 5.23, 6.22], [5.4, 8.68, 6.26], [3.43, 8.2, 10.3], [2.4, 8.54, 2.89], [9.67, 9.44, 1.17], [3.81, 5.72, 7.67], [5.95, 0.98, 0.27], [8.94, 8.03, 6.03], [8.03, 6.44, 1.0], [8.72, 0.56, 7.7], [7.81, 4.04, 9.15], [9.29, 4.98, 4.16], [3.65, 1.32, 8.09], [1.36, 6.23, 5.36], [10.33, 6.45, 8.72], [0.19, 0.62, 4.69], [6.78, 8.63, 8.84], [1.52, 9.19, 7.47], [1.67, 0.87, 0.28], [5.41, 6.7, 3.57]]}}, "density": {"method": "The volume that VASP's r²SCAN gave after the learned potential's quench.", "known_error": "Against 31 measured amorphous metals it was 3% high on average, and its root-mean-square error in a change was 9%.", "g_per_cm3": 7.1}}